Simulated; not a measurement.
{"formula": "Ba3SrSi2O8", "space_group": "P-3m1", "property": "Seebeck coefficient against doping and temperature", "of": {"carriers": "electrons"}, "method": {"name": "Boltzmann equation at a constant relaxation time, on HSE06's bands with spin–orbit coupling", "program": "The DFT code and BoltzTraP2 26.3.1", "known_error": "In our only tests with gaps over 1 eV in r²SCAN, on three oxides and TiCoSb, whose gaps reach 2.2 eV, it fell short of all 14 measured coefficients, typically by a third. Our tests had bands that were fitted to HSE06's levels at fewer k-points."}, "notes": ["Each mass is that of one parabolic band with as many electrons and the same conductivity or Seebeck coefficient.", "The values without an axis are for grains of all orientations side by side.", "While one sign of carrier conducts, the coefficient depends on how the relaxation time changes with energy, and not on its length. The second set of values has scattering in proportion to the density of states, which in doped crystals missed measurements by more, nearly always falling short, and sometimes had the wrong sign.", "Doping only moves the Fermi level in the static crystal's bands, which is crude at 10²¹ per cm³. Phonon drag and polarons are left out, and whether the crystal can be so doped or so heated isn't calculated.", "The remaining notes are on the crystal's structure and ground state.", "The gap in r²SCAN is typically 20 to 30% too narrow, by our tests."], "caution": "Some of these results are doubtful; see the notes after them.", "structure": {"cell": {"a": 5.871, "c": 7.515}, "sites": [["Ba", "1a", 0, 0, 0], ["Ba", "2d", "1/3", "2/3", 0.3234], ["Sr", "1b", 0, 0, 0.5], ["Si", "2d", "1/3", "2/3", 0.7869], ["O", "2d", "1/3", "2/3", 1.0009], ["O", "6i", 0.1833, 0.8167, 0.7046]], "relaxed_in": "r²SCAN", "starting_structure": "a calculated one, made by putting other elements into a structure from the Materials Project or the Crystallography Open Database and relaxing it with the learned potential PET-OMat"}, "values": {"net_doping_per_cm3": [1e+18, 1e+19, 1e+20, 1e+21], "seebeck_coefficient_microvolt_per_K": {"300 K": [-381, -192, -96, -65], "600 K": [-542, -351, -208, -111], "900 K": [-662, -467, -289, -147]}, "seebeck_coefficient_with_scattering_by_density_of_states_microvolt_per_K": {"300 K": [-332, -142, 28, -36], "600 K": [-425, -229, -52, -36], "900 K": [-506, -309, -124, -47]}, "seebeck_coefficient_by_axis_microvolt_per_K": {"a": {"300 K": [-382, -194, -97, -66], "600 K": [-544, -354, -210, -117], "900 K": [-668, -473, -295, -154]}, "c": {"300 K": [-378, -189, -93, -61], "600 K": [-535, -344, -201, -96], "900 K": [-646, -451, -272, -123]}}, "conductivity_over_relaxation_time_1e18_per_ohm_m_s": {"300 K": [0.066, 0.64, 4.2, 27], "600 K": [0.045, 0.44, 3.6, 26], "900 K": [0.033, 0.33, 3.1, 25]}, "conductivity_over_relaxation_time_by_axis_1e18_per_ohm_m_s": {"a": {"300 K": [0.069, 0.68, 4.5, 29], "600 K": [0.049, 0.47, 3.9, 29], "900 K": [0.037, 0.36, 3.4, 28]}, "c": {"300 K": [0.058, 0.56, 3.5, 23], "600 K": [0.038, 0.37, 3.0, 21], "900 K": [0.027, 0.27, 2.4, 18]}}, "fermi_level_above_the_conduction_band_bottom_eV": {"300 K": [-0.05, 0.02, 0.14, 0.29], "600 K": [-0.18, -0.05, 0.08, 0.28], "900 K": [-0.35, -0.17, 0.02, 0.25]}, "conductivity_mass_in_electron_masses": {"300 K": [0.43, 0.44, 0.67, 1.0], "600 K": [0.62, 0.64, 0.79, 1.1], "900 K": [0.84, 0.85, 0.92, 1.1]}, "seebeck_mass_in_electron_masses": {"300 K": [0.42, 0.42, 0.74, 2.2], "600 K": [0.73, 0.76, 1.1, 2.1], "900 K": [1.2, 1.3, 1.4, 2.0]}, "highest_power_factor_over_relaxation_time_1e10_W_per_m_K2_s": {"300 K": 12, "600 K": 33, "900 K": 54}, "doping_at_that_power_factor_per_cm3": {"300 K": 7e+20, "600 K": 9e+20, "900 K": 1e+21}, "seebeck_coefficient_at_that_power_factor_microvolt_per_K": {"300 K": -78, "600 K": -118, "900 K": -147}, "with_a_coefficient_of_at_least_100_microvolt_per_K": {"highest_power_factor_over_relaxation_time_1e10_W_per_m_K2_s": {"300 K": 8.5}, "doping_at_that_power_factor_per_cm3": {"300 K": 3e+20}, "seebeck_coefficient_at_that_power_factor_microvolt_per_K": {"300 K": -100}}, "gap_of_these_bands_eV": 6.15}, "ground_state": {"method": "r²SCAN", "program": "dft", "energy_above_hull_meV_per_atom": 43, "magnetic_order": "none"}, "notes_on_the_results": {"notes": ["HSE06's levels were calculated at every k-point. A rough fit to them, from r²SCAN's bands, served only to choose the first of those k-points.", "The bands have a gap of 6.15 eV, against a gap of 5.27 eV in r²SCAN with spin–orbit coupling.", "Within 0.3 eV of their bottom, the conduction bands have minima at Γ (one valley), at Γ (one valley, 0.15 eV higher) and at Γ (one valley, 0.18 eV higher).", "The sums count the calculated bands' states within 1.2 eV of the band edges, with BoltzTraP2's limit on the Fermi function's argument (fd._FD_XMAX) set to 60. For the second set, our script finds the mean squared velocity at each energy in bins of 0.005 meV, on up to eight randomly shifted k-meshes.", "BoltzTraP2 interpolated the bands from 57 k-points that symmetry leaves distinct, and misses further points near the edges by about 1 meV. As a check, the sums were repeated with those further points in the interpolation, with other random shifts. That changes the given tables of Seebeck coefficients and conductivities by 3% or less, with a coefficient's size taken as at least 86 μV/K and at most 500.", "The highest power factor is sought among the dopings of 10¹⁷ to 10²¹ per cm³ that give the coefficient the carriers' own sign, and leave the Fermi level within 0.5 eV of the gap. At 900 K it is still rising at one of those limits. At 300 K its coefficient is under 100 μV/K in size, so the carriers' own conduction of heat would leave a poor thermoelectric."]}, "run_times": {"this_property": ["r²SCAN+SOC single point with band energies, 4 runs (14 atoms, 48 k-points): from 8 s (bands at 11 k-points) to 25 s (bands at 59 k-points) on 16 vCPUs (Intel Xeon), summing to 65 s.", "r²SCAN+SOC single point with band energies (14 atoms, 48 k-points, bands at 1 k-point): 22 s on 4 vCPUs (Intel Xeon).", "Gaussian-process model of a hybrid's correction to the bands, 5 runs: 1 to 2 s each on 4 vCPUs (AMD EPYC), summing to 9 s.", "HSE06+SOC single point with band energies, 4 runs (14 atoms, 18 k-points, light settings): from 89 s (bands at 9 k-points) to 3.4 min (bands at 21 k-points) on 16 vCPUs (Intel Xeon), summing to 11 min.", "HSE06+SOC single point with band energies, 2 runs (14 atoms, 18 k-points, light settings): 49 s (bands at 3 k-points) and 15 min (bands at 82 k-points) on 16 vCPUs (Intel Xeon).", "BoltzTraP2, band interpolation and Boltzmann transport, 2 runs (14 atoms, 14 bands): 23 s (85 irreducible k-points) and 31 s (57 irreducible k-points) on 4 vCPUs (AMD EPYC).", "BoltzTraP2, band interpolation and search for valleys (14 atoms, 14 bands, 57 irreducible k-points): 2 s on 4 vCPUs (AMD EPYC).", "Together these used 7.6 vCPU-hours."]}}